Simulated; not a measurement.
{"formula": "NiAl3", "space_group": "Pnma", "property": "Seebeck coefficient against doping and temperature", "of": {"carriers": "holes"}, "method": {"name": "Boltzmann equation at a constant relaxation time, on r²SCAN's bands with spin–orbit coupling", "program": "The DFT code and BoltzTraP2 26.3.1", "known_error": "In our tests on six undoped semimetals at 300 K, it had the wrong sign in four, and missed the measured coefficients by 9 to 177 μV/K. In later tests with the DFT code on ScAs and WSi₂, whose bands overlap by over 1 eV, it had the right signs, and missed their small coefficients by up to 7 μV/K. Our only test on a doped crystal whose bands overlap by over 0.1 eV in r²SCAN was Cu₃SbSe₄, which is really a semiconductor, and there it missed measured coefficients by up to 340 μV/K."}, "notes": ["Each mass is that of one parabolic band with as many holes and the same conductivity or Seebeck coefficient. Those are of the holes alone, and count the undoped crystal's own among them.", "The values without an axis are for grains of all orientations side by side.", "While one sign of carrier conducts, the coefficient depends on how the relaxation time changes with energy, and not on its length. The second set of values has scattering in proportion to the density of states, which in doped crystals missed measurements by more, nearly always falling short, and sometimes had the wrong sign. Among undoped semimetals it had the measured sign in CoSi, NbP, NbAs, TaAs and ScAs, but on r²SCAN's bands not in Fe₂VAl.", "Doping only moves the Fermi level in the static crystal's bands, which is crude at 10²¹ per cm³. Phonon drag and polarons are left out, and whether the crystal can be so doped or so heated isn't calculated."], "caution": "Some of these results are doubtful; see the notes after them.", "values": {"seebeck_coefficient_microvolt_per_K": null}, "structure": {"cell": {"a": 6.587, "b": 7.305, "c": 4.761}, "sites": [["Ni", "4c", 0.1296, 0.25, 0.0558], ["Al", "4c", 0.4902, 0.25, 0.916], ["Al", "8d", 0.1707, 0.5568, 0.8657]], "relaxed_in": "r²SCAN", "starting_structure": "a calculated one from the Materials Project"}, "ground_state": {"method": "r²SCAN", "program": "dft", "energy_above_hull_meV_per_atom": 0, "magnetic_order": "none"}, "notes_on_the_results": {"notes": ["The interpolation misses further points by about 21 meV, which is more than our check allows. So the figures are only a guide, and aren't counted as this crystal's values.", "The undoped crystal's own electrons and holes change the coefficient by 10 μV/K or more up to 10²¹ per cm³ at 300 K, up to 10²¹ at 600 K and up to 10²¹ at 900 K, and the second set's often at heavier doping and lower temperature too. Those values hang on the overlap, and on giving electrons and holes the same relaxation time.", "The bands have an overlap of 1.95 eV, against an overlap of 1.95 eV without spin–orbit coupling. A narrow gap or an overlap can change much with the method, and these results with it.", "Within 0.3 eV of their top, the valence bands have maxima at the zone-boundary point k = (0.5, 0, 0.5) (one valley, shared by 2 bands). Here k is in the reciprocal axes of the conventional cell. Valleys with a barrier of under 15 meV between them count as one.", "BoltzTraP2 interpolated the bands from 776 k-points that symmetry leaves distinct, and misses further points in and around the overlap by about 21 meV.", "If the real crystal has a gap, even HSE06 may leave it too narrow or closed, since the structure was relaxed without one, which can move the bonds that set it.", "The undoped values hang on the overlap, and the coefficient above all on the assumption that electrons and holes have the same relaxation time. At 300, 600 and 900 K the two sets disagree even in its sign, so the bands alone don't settle it.", "The highest power factor is sought among the dopings of 10¹⁷ to 10²¹ per cm³ that give the coefficient the carriers' own sign, and leave the Fermi level within 0.5 eV of the overlap. At 300, 600 and 900 K it is still rising at one of those limits. At 300, 600 and 900 K its coefficient is under 100 μV/K in size, so the carriers' own conduction of heat would leave a poor thermoelectric."]}, "run_times": {"this_property": ["r²SCAN+SOC single point with band energies, 4 runs (16 atoms, 240 k-points): from 21 s (bands at 42 k-points) to 70 s (bands at 257 k-points) on 16 vCPUs (AMD EPYC), summing to 3.7 min.", "BoltzTraP2, band interpolation and Boltzmann transport (16 atoms, 20 bands, 776 irreducible k-points): 27 s on 4 vCPUs (Intel Xeon).", "BoltzTraP2, band interpolation and search for valleys (16 atoms, 20 bands, 776 irreducible k-points): 18 s on 4 vCPUs (Intel Xeon).", "Together these used 62 vCPU-minutes."]}}